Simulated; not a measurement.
{"material": "ZrO2 with Si on 6.25% of the cation sites, as a (001) film at +1% biaxial strain", "wanted": "its permittivity, stiffness and piezoelectric constants", "series": ["Fluorite oxides with 2 Si on cation sites, in a cell of 32 formula units, as a (001) film at +1% strain: the host changes", "ZrO2 with 2 Si on cation sites, in a cell of 32 formula units, as a (001) film: the strain changes", "ZrO2 with 2 X on cation sites, in a cell of 32 formula units, as a (001) film at +1% strain: the element X changes"], "method": "Plane-wave PAW DFT in our DFT code, at 0 K, in a neutral periodic cell of 32 formula units, Zr30Si2O64, with a smooth cutoff centred at 570 eV (510 in HSE06). Structures were searched with the learned potential PET-MAD, and relaxed on the forces of r²SCAN+rVV10. The cations are in one fixed quasi-random arrangement. The search for the tetragonal phase leans against forms in which Hf and Zr lose their eighth bond, so such a form can lie lower. The film is a bulk cell with no surfaces, whose plane is held at this strain from the same composition's stress-free polar phase (positive is tensile). It can stretch and shear out of that plane. The other phases are clamped to that plane, each in the lowest of the orientations that fit it best. One that wasn't found may last in an orientation that fits less well. Values in r²SCAN, PBEsol and LDA are each relaxed again in that functional, on its own lattice. Gaps are between the last filled and the first empty level on four k-points that include Γ, after a search for lower electronic states, and HSE06's are on the r²SCAN+rVV10 structures. Optical permittivities and Born charges are by perturbation theory, on k-points that our DFT code refines. The ions' harmonic response, the stiffness and the Berry phases are by finite differences on the k-point (¼, ¼, ¼).", "definitions": "Permittivities are relative and at fixed strain, stiffnesses are at fixed field, and piezoelectric constants are the proper ones. All are those of one domain, with no part from moving walls, hopping defects or a change of phase. Axes 1, 2 and 3 are x, y and z, which lie along or near each cell's a, b and c. In the polar phase a is the long axis, and c points along the polarisation as counted from the fluorite structure. The tetragonal phase has a cell like the fluorite's, and its fourfold axis is that of its largest shift, which is usually a. d33f is along the normal of the film, with the plane across it clamped. A mean is a third of the trace. Stiffnesses are the slopes of the stress in the strained state, and C13 is that of σ3. The effective polar frequency is that at which one vibration with all the Born charges' strength would give the ions' part of the permittivity. The shifts are means along axis 3, for a field or a strain along it, and linearity is tested only there. Coordinations are Hoppe's effective ones.", "known_errors": ["Mean errors of r²SCAN+rVV10 against measurements at room temperature, with marks that were set beforehand: monoclinic and polar fluorites' static permittivity, 17% on 4 values (mark 25%); bulk yttria-stabilised zirconia's static permittivity, 21% on 4 values (mark 20%) and 44% on 1 change with doping, which misses; doped tetragonal and cubic films' static permittivity, 41% on 6 values (mark 25%), which misses; yttria-stabilised zirconia's optical permittivity, 9% on 1 value (mark 10%).", "For HfO2 and its alloys alone, the sizes were off by these amounts: static permittivity −31 to +145% (8 values).", "For ZrO2 and its alloys alone, the sizes were off by these amounts: static permittivity −11 to +27% (6 values); optical permittivity +9% (1 value).", "Laboratories differ by up to about half on these permittivities. Stiffnesses, piezoelectric constants, strained films and uncompensated vacancies weren't checked against measurements.", "Against denser k-meshes, in one or two doped cells, the semilocal permittivities, stiffnesses and e33 moved by 0.2% at most, and the shears' e by under 2%, but the one k-point splits tetragonal HfO2's two equal principal values by up to 6%.", "In 16 polar cells VASP, along our DFT code's patterns of shifts, differed on average by 2.9% in the ions' part of ε33, 3.7% in e33 and 0.6% in C33.", "In 3 doped hafnias, the standard deviation between two or three quasi-random arrangements was 0 to 2% in the monoclinic phase's mean static permittivity, 1 to 5% in the polar one's, 18 to 39% in the tetragonal one's and 7 to 43% in e33.", "In 5 doped zirconias, the standard deviation between two or three quasi-random arrangements was 0 to 1% in the monoclinic phase's mean static permittivity, 1 to 10% in the polar one's, 2 to 7% in the tetragonal one's and 3 to 32% in e33."], "doubts": ["Some of these results are doubtful; see the notes after them."], "phases": {"polar orthorhombic (Pca2₁)": {"not_found": "It distorted past our own limits for counting it as that phase, or changed its variant. It ended 0.27 Å rms from the pure polar phase, with 4 atoms over 0.7 Å from its sites, and 30% of the way to the Pbcn phase."}, "tetragonal (P4₂/nmc)": {"orientation": "It has its fourfold axis in the film's plane.", "mean_static_permittivity": {"r²SCAN+rVV10": 37.1, "PBEsol": 31.0, "LDA": 35.4}, "static_permittivity_normal_to_the_film": {"r²SCAN+rVV10": 44.9, "PBEsol": 37.8, "LDA": 42.5}, "static_permittivity's_principal_values": {"r²SCAN+rVV10": [19.7, 31.8, 59.9], "PBEsol": [20.5, 30.7, 41.7], "LDA": [20.4, 30.6, 55.1]}, "mean_optical_permittivity": {"r²SCAN+rVV10": 4.9, "r²SCAN": 4.87, "PBEsol": 5.32, "LDA": 5.33}, "gap_eV": {"r²SCAN+rVV10": 4.57, "r²SCAN": 4.57, "PBEsol": 4.02, "LDA": 4.03, "HSE06": 5.73}, "lattice_constants_A": {"r²SCAN+rVV10": [5.359, 5.099, 5.031], "r²SCAN": [5.382, 5.11, 5.045], "PBEsol": [5.343, 5.089, 5.025], "LDA": [5.289, 5.054, 4.982]}, "share_of_Hf_and_Zr_with_eight_bonds_of_those_that_vacancies_allow": {"r²SCAN+rVV10": 0.47, "r²SCAN": 0.47, "PBEsol": 0.37, "LDA": 0.53}, "no_value": {"r²SCAN": "It has a vibration that is unstable or too flat to judge, so nothing is given in which the ions move."}, "what_explains_them_in_r²SCAN+rVV10": {"angles_deg": [89.9, 86.0, 90.0], "volume_per_cation_site_A3": 34.28, "density_g_per_cm3": 5.778, "by_element": {"Si": {"coordination": 4.0, "bond_A": 1.671, "bader_charge_e": 3.31, "mean_born_charge_e": 3.93, "shift_against_O_pm_per_MV_per_cm": 1.63}, "Zr": {"coordination": 6.2, "bond_A": 2.134, "bader_charge_e": 2.69, "mean_born_charge_e": 5.33, "shift_against_O_pm_per_MV_per_cm": 1.64}, "O": {"coordination": 2.9, "bond_A": 2.076, "bader_charge_e": -1.36, "mean_born_charge_e": -2.62}}, "mean_stress_in_the_plane_GPa": 4.1, "anions'_mean_tetragonal_shift_along_a_b_c_A": [0.37, 0.0, 0.05], "effective_polar_frequency_per_cm": 237, "ions'_part_of_the_permittivity_33": {"linear": 39.9, "between fields of ±1 MV/cm": 38.7}}}, "monoclinic (P2₁/c)": {"orientation": "It has its long axis (when stress-free) in the film's plane and its twofold axis in the film's plane.", "mean_static_permittivity": {"r²SCAN+rVV10": 18.6, "r²SCAN": 19.0, "PBEsol": 19.4, "LDA": 18.4}, "static_permittivity_normal_to_the_film": {"r²SCAN+rVV10": 21.0, "r²SCAN": 21.5, "PBEsol": 21.9, "LDA": 20.7}, "static_permittivity's_principal_values": {"r²SCAN+rVV10": [16.0, 18.7, 21.1], "r²SCAN": [16.3, 19.1, 21.6], "PBEsol": [16.8, 19.3, 21.9], "LDA": [16.1, 18.3, 20.7]}, "mean_optical_permittivity": {"r²SCAN+rVV10": 4.75, "r²SCAN": 4.73, "PBEsol": 5.17, "LDA": 5.16}, "gap_eV": {"r²SCAN+rVV10": 4.35, "r²SCAN": 4.35, "PBEsol": 3.79, "LDA": 3.78, "HSE06": 5.46}, "lattice_constants_A": {"r²SCAN+rVV10": [5.359, 5.099, 5.192], "r²SCAN": [5.382, 5.11, 5.205], "PBEsol": [5.343, 5.089, 5.184], "LDA": [5.289, 5.054, 5.144]}, "what_explains_them_in_r²SCAN+rVV10": {"angles_deg": [90.0, 100.1, 90.0], "volume_per_cation_site_A3": 34.91, "density_g_per_cm3": 5.673, "by_element": {"Si": {"coordination": 4.0, "bond_A": 1.666, "bader_charge_e": 3.29, "mean_born_charge_e": 3.89, "shift_against_O_pm_per_MV_per_cm": 0.28}, "Zr": {"coordination": 6.5, "bond_A": 2.13, "bader_charge_e": 2.68, "mean_born_charge_e": 5.28, "shift_against_O_pm_per_MV_per_cm": 0.64}, "O": {"coordination": 3.1, "bond_A": 2.074, "bader_charge_e": -1.36, "mean_born_charge_e": -2.6}}, "mean_stress_in_the_plane_GPa": -1.6, "effective_polar_frequency_per_cm": 360, "ions'_part_of_the_permittivity_33": {"linear": 16.2, "between fields of ±1 MV/cm": 16.2}}}}, "changes": {"from": "ZrO2 with Si on 6.25% of the cation sites, as a (001) film at 0% biaxial strain", "the tetragonal phase's static permittivity normal to the film, with its fourfold axis in the film's plane": {"r²SCAN+rVV10": 3.7, "PBEsol": -7.3, "LDA": 5.6, "methods_agree_on_the_sign": "no", "note": "In at least one method the other case's tetragonal cell is far from its pure phase."}}, "r²SCAN+rVV10_structure_of_the_tetragonal_phase": {"cell_A": [[10.718, 0.0, 0.0], [0.0, 10.198, 0.0], [0.709, 0.026, 10.036]], "fractional_positions": {"Si": "0.0025 0.9736 0.9993; 0.2480 0.5215 0.2511", "Zr": "0.0038 0.9951 0.4984; 0.9919 0.2243 0.2308; 0.0119 0.2252 0.7601; 0.9916 0.4740 0.9927; 0.9939 0.4979 0.4933; 0.9911 0.7411 0.2456; 0.0143 0.7411 0.7623; 0.2589 0.0211 0.2577; 0.2566 0.9972 0.7571; 0.2586 0.2708 0.0197; 0.2387 0.2699 0.4904; 0.2467 0.5000 0.7520; 0.2594 0.7540 0.0048; 0.2362 0.7540 0.4881; 0.4969 0.9976 0.0023; 0.4966 0.9774 0.5027; 0.5168 0.2366 0.2637; 0.4871 0.2418 0.7504; 0.5041 0.5068 0.0016; 0.5043 0.4779 0.5026; 0.5059 0.7351 0.2546; 0.4885 0.7342 0.7361; 0.7464 0.9883 0.2489; 0.7462 0.0171 0.7478; 0.7337 0.2584 0.9867; 0.7634 0.2533 0.5000; 0.7536 0.4974 0.2481; 0.7539 0.5177 0.7478; 0.7446 0.7600 0.9958; 0.7620 0.7608 0.5143", "O": "0.1613 0.1349 0.1396; 0.0988 0.1490 0.3862; 0.1621 0.1282 0.6398; 0.0803 0.0720 0.8892; 0.0892 0.3602 0.1109; 0.1702 0.4230 0.3612; 0.0884 0.3669 0.6106; 0.1517 0.3461 0.8642; 0.1701 0.6276 0.1590; 0.0754 0.6605 0.4032; 0.1536 0.6240 0.6348; 0.1007 0.6035 0.8859; 0.0804 0.8674 0.0914; 0.1497 0.8916 0.3645; 0.0969 0.8711 0.6156; 0.1750 0.8346 0.8472; 0.4073 0.1487 0.1309; 0.3506 0.1176 0.3960; 0.4142 0.0960 0.6464; 0.3350 0.1244 0.8887; 0.3286 0.4274 0.1406; 0.4085 0.3555 0.3893; 0.3412 0.3560 0.6379; 0.4032 0.3710 0.8934; 0.4225 0.6670 0.0950; 0.3308 0.6178 0.3451; 0.3973 0.6087 0.6124; 0.3497 0.6187 0.8674; 0.3338 0.9041 0.1114; 0.3976 0.8621 0.3729; 0.3472 0.8586 0.6218; 0.4133 0.8733 0.8715; 0.6631 0.1230 0.1253; 0.5988 0.0969 0.3719; 0.6568 0.1278 0.6213; 0.5900 0.1411 0.8805; 0.5874 0.3721 0.1252; 0.6605 0.3540 0.3700; 0.5937 0.3672 0.6292; 0.6517 0.3982 0.8786; 0.6611 0.6152 0.1156; 0.5875 0.5918 0.3571; 0.6482 0.6222 0.6154; 0.6016 0.6436 0.8688; 0.5893 0.8799 0.1348; 0.6489 0.8515 0.3816; 0.6023 0.8729 0.6350; 0.6629 0.9032 0.8933; 0.9219 0.0676 0.1099; 0.8473 0.1241 0.3570; 0.9093 0.1390 0.6126; 0.8420 0.1396 0.8612; 0.8432 0.3463 0.1196; 0.9155 0.3707 0.3617; 0.8363 0.3990 0.6040; 0.8999 0.3775 0.8545; 0.9166 0.5910 0.1390; 0.8372 0.6217 0.3789; 0.9033 0.6365 0.6287; 0.8529 0.6330 0.8776; 0.8279 0.8281 0.1554; 0.9008 0.8764 0.3830; 0.8531 0.8864 0.6380; 0.9197 0.8773 0.9053"}}, "notes_on_the_results": {"doubts": ["In every method the tetragonal cell has distorted with the cell's own period, and only 37 to 53% of the Hf and Zr that could have eight bonds keep them. That can halve its permittivity."]}, "run_times": ["one phase's search with PET-MAD, and its r²SCAN+rVV10 relaxations in our DFT code, 6 runs (96 atoms): 314 to 563 s each on 4 vCPUs (AMD EPYC).", "one phase's r²SCAN+rVV10 relaxations in our DFT code as a clamped film, with starts and steps from PET-MAD, 3 runs (96 atoms): 91 to 434 s each on 8 vCPUs (AMD EPYC).", "r²SCAN+rVV10 relaxations and responses to fields and strains, for 2 phases, in our DFT code (96 atoms): 3,815 s on 16 vCPUs (Intel Xeon).", "the phases relaxed again in r²SCAN, in our DFT code, with steps from PET-MAD (96 atoms): 98 s on 8 vCPUs (AMD EPYC).", "r²SCAN relaxations and responses to fields and strains, for 2 phases, in our DFT code (96 atoms): 1,928 s on 16 vCPUs (Intel Xeon).", "the phases relaxed again in PBEsol, in our DFT code, with steps from PET-MAD (96 atoms): 351 s on 8 vCPUs (Intel Xeon).", "PBEsol relaxations and responses to fields and strains, for 2 phases, in our DFT code (96 atoms): 585 s on 16 vCPUs (AMD EPYC).", "the phases relaxed again in LDA, in our DFT code, with steps from PET-MAD (96 atoms): 520 s on 8 vCPUs (Intel Xeon).", "LDA relaxations and responses to fields and strains, for 2 phases, in our DFT code (96 atoms): 921 s on 16 vCPUs (AMD EPYC).", "HSE06 single points in our DFT code, with a search for lower electronic states (96 atoms): 723 s on 16 vCPUs (Intel Xeon)."]}